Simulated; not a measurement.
{"material": "amorphous Nb₀.₈Si₀.₂O₁.₇₅N₀.₄₄ on 4H-SiC", "family": "amorphous insulators on GaN and silicon carbide", "design": {"channel": "4H-SiC", "host": "Nb", "guest": "Si", "share": 0.2, "nitrogen": 0.2}, "what": "one cell of amorphous Nb₀.₈Si₀.₂O₁.₇₅N₀.₄₄", "formula": "Nb27N15O59Si7", "method": "Quenched from the melt with the learned potential PET-MAD, which also gave the vibrations, and relaxed with its cell in r²SCAN (our DFT code). The gap with vibrations is from one snapshot, so its difference from the gap at rest is noisy. A gap is at Γ. It passes over one filled level for every 20 anions, and up to as many empty ones that are spread over fewer than ten atoms. The optical permittivity is from r²SCAN in VASP.", "check_against_measurements": {"summary": "Barriers for holes were compared with 18 photoemission values from three groups, mostly of simple oxides on GaN. A change of insulator within one group's values was 0.63 eV off, against 1.03 eV for predicting no change, but among the metal oxides alone it was hardly better than predicting no change. Barriers for electrons failed the same check (1.6 eV off, no better than no change), and oxynitrides, the interface's own dipole and the other properties are unchecked.", "properties": {"barrier for holes": {"bar": "missed, with an error in a change of 0.63 eV, where 0.5 was allowed and predicting no change gives 1.03", "least_change_taken_as_resolved": "0.65 eV"}}, "failed": {"barrier for electrons": "an error in a change of 1.63 eV, against a bar of 0.50 and 1.60 for predicting no change"}}, "known_limit": "Against 12 measured cases on GaN and SiC, ten of this method's conduction edges were within about 0.8 eV, as often high as low. MgO's was about 3 eV too low, and that of an oxide of Al and Ti 1.5 eV too high. So a change in the barrier for electrons between insulators was no better than predicting none.", "caveats": ["By our own rule, a cell is partly crystallised if its cations' strongest Bragg peak is over half a perfect crystal's. Glassy ones have 0.15 to 0.4 of it, and some lie between.", "The hybrid's gaps of these glasses can miss those of real films by about 2 eV either way. Silica's is 9.9 eV against a measured 8.9 (Afanas'ev and Stesmans, 2000), and MgO's barriers on GaN are 2.3 eV for holes and 0.1 for electrons, against a measured 1.2 and 2.8 (Supardan and colleagues, 2019)."], "quench_ps": 14.7, "partly_crystallised": false, "gap_ev": {"r2scan": 2.763, "hse06": 3.649, "dielectric_dependent_pbe0": 4.012, "dielectric_dependent_pbe0_with_vibrations": 3.716}, "cations": {"Nb": {"anions_around": 5.63, "median_bond_angstrom": 1.99}, "Si": {"anions_around": 4.0, "median_bond_angstrom": 1.641}}, "largest_force_left_ev_angstrom": 0.026, "structure_from_learned_potential": {"lattice_angstrom": [[11.779, 0.0, 0.0], [0.0, 11.779, 0.0], [0.0, 0.0, 11.779]], "sites_fractional": [["O", 0.2498, 0.3002, 0.66], ["O", 0.9187, 0.6826, 0.5381], ["O", 0.6864, 0.7699, 0.1331], ["O", 0.2304, 0.6707, 0.1305], ["N", 0.9528, 0.556, 0.7817], ["O", 0.388, 0.6382, 0.4548], ["O", 0.2401, 0.9331, 0.5097], ["O", 0.6366, 0.2807, 0.4746], ["Nb", 0.6256, 0.9043, 0.5318], ["O", 0.4741, 0.2219, 0.1775], ["Nb", 0.5612, 0.6228, 0.4169], ["O", 0.9278, 0.9704, 0.9274], ["N", 0.2811, 0.2962, 0.0754], ["Si", 0.4434, 0.4863, 0.2396], ["Si", 0.2354, 0.3495, 0.203], ["O", 0.9771, 0.5362, 0.1586], ["Nb", 0.3557, 0.0723, 0.5321], ["O", 0.704, 0.5684, 0.009], ["N", 0.327, 0.8197, 0.3084], ["O", 0.2715, 0.0444, 0.1621], ["Nb", 0.6181, 0.6263, 0.1351], ["Nb", 0.3434, 0.5761, 0.6117], ["Nb", 0.8667, 0.0127, 0.6106], ["O", 0.7124, 0.9483, 0.9159], ["N", 0.4734, 0.6294, 0.2478], ["N", 0.1953, 0.1357, 0.5061], ["Nb", 0.1062, 0.5847, 0.8179], ["O", 0.7008, 0.4728, 0.7757], ["O", 0.1175, 0.4075, 0.4438], ["N", 0.5447, 0.7884, 0.4335], ["Nb", 0.0441, 0.5037, 0.326], ["O", 0.9382, 0.0835, 0.7324], ["O", 0.7401, 0.1436, 0.3159], ["O", 0.8394, 0.7794, 0.2999], ["Si", 0.1291, 0.0106, 0.4663], ["N", 0.7885, 0.7029, 0.8123], ["Nb", 0.2377, 0.812, 0.7428], ["N", 0.8147, 0.959, 0.137], ["O", 0.8022, 0.1359, 0.0248], ["Nb", 0.9258, 0.7084, 0.6913], ["N", 0.08, 0.7323, 0.74], ["O", 0.3782, 0.1207, 0.6865], ["O", 0.0829, 0.6531, 0.2978], ["Si", 0.8109, 0.9994, 0.994], ["Nb", 0.4214, 0.7763, 0.9195], ["Nb", 0.1866, 0.2936, 0.9352], ["Nb", 0.835, 0.1268, 0.1858], ["O", 0.2712, 0.7046, 0.8621], ["O", 0.7037, 0.6393, 0.5032], ["O", 0.5017, 0.4414, 0.3569], ["Si", 0.3616, 0.2519, 0.7276], ["N", 0.478, 0.3327, 0.6868], ["Nb", 0.7036, 0.849, 0.7847], ["Nb", 0.359, 0.147, 0.2503], ["O", 0.5687, 0.7933, 0.8714], ["O", 0.3076, 0.4653, 0.2321], ["O", 0.8711, 0.8635, 0.7038], ["O", 0.0966, 0.8521, 0.1402], ["O", 0.7748, 0.9041, 0.4924], ["O", 0.4967, 0.4309, 0.9044], ["O", 0.1443, 0.9505, 0.7697], ["O", 0.1678, 0.4397, 0.8918], ["Nb", 0.3603, 0.7423, 0.1741], ["Nb", 0.7971, 0.5528, 0.8721], ["O", 0.8091, 0.1388, 0.5273], ["O", 0.5507, 0.2122, 0.9706], ["O", 0.3783, 0.8563, 0.0501], ["O", 0.7083, 0.9881, 0.6818], ["O", 0.1222, 0.1884, 0.8282], ["O", 0.8514, 0.2985, 0.1729], ["O", 0.3664, 0.8861, 0.8083], ["Nb", 0.5375, 0.4668, 0.7566], ["Si", 0.8134, 0.8184, 0.1697], ["O", 0.395, 0.2339, 0.4942], ["O", 0.6145, 0.8013, 0.6596], ["O", 0.3439, 0.2638, 0.8659], ["O", 0.4417, 0.9332, 0.5589], ["O", 0.0749, 0.6376, 0.9762], ["O", 0.1126, 0.0511, 0.0072], ["O", 0.4022, 0.055, 0.3694], ["Nb", 0.8168, 0.6461, 0.3934], ["O", 0.6039, 0.0619, 0.48], ["N", 0.2608, 0.2599, 0.3137], ["Nb", 0.459, 0.3115, 0.0204], ["N", 0.5354, 0.5162, 0.5709], ["Nb", 0.373, 0.8073, 0.4617], ["O", 0.9885, 0.1114, 0.2021], ["O", 0.0995, 0.3819, 0.21], ["O", 0.3349, 0.4357, 0.5116], ["O", 0.2082, 0.5389, 0.6874], ["O", 0.9074, 0.7477, 0.0963], ["Nb", 0.0577, 0.6871, 0.1236], ["Nb", 0.9537, 0.3842, 0.0928], ["Si", 0.6965, 0.1586, 0.4481], ["Nb", 0.5035, 0.3693, 0.5106], ["O", 0.1181, 0.9956, 0.3309], ["Nb", 0.0525, 0.0456, 0.8519], ["N", 0.2955, 0.7399, 0.6095], ["O", 0.478, 0.6687, 0.04], ["O", 0.0463, 0.28, 0.0191], ["O", 0.8842, 0.4424, 0.9672], ["O", 0.4312, 0.5901, 0.751], ["O", 0.5135, 0.4419, 0.129], ["Nb", 0.2285, 0.3015, 0.4937], ["O", 0.0091, 0.9849, 0.529], ["Nb", 0.1169, 0.0045, 0.1646], ["N", 0.6838, 0.5996, 0.29], ["N", 0.8991, 0.5076, 0.3772]]}, "structure_after_r2scan": {"lattice_angstrom": [[11.587, -0.017, 0.138], [-0.017, 12.031, -0.153], [0.138, -0.153, 11.556]], "sites_fractional": [["O", 0.251, 0.3043, 0.6621], ["O", 0.9293, 0.6732, 0.5313], ["O", 0.6695, 0.7775, 0.1365], ["O", 0.2097, 0.6568, 0.1556], ["N", 0.9592, 0.5527, 0.7673], ["O", 0.393, 0.6405, 0.4499], ["O", 0.2482, 0.9394, 0.5137], ["O", 0.6455, 0.2869, 0.4816], ["Nb", 0.6242, 0.9136, 0.5417], ["O", 0.474, 0.2131, 0.1579], ["Nb", 0.5688, 0.6298, 0.4152], ["O", 0.9241, 0.9546, 0.9228], ["N", 0.2758, 0.2964, 0.0728], ["Si", 0.4463, 0.4834, 0.2378], ["Si", 0.2324, 0.3488, 0.205], ["O", 0.9835, 0.533, 0.1528], ["Nb", 0.3691, 0.0794, 0.5265], ["O", 0.7103, 0.5714, 0.0038], ["N", 0.3274, 0.8151, 0.3083], ["O", 0.2711, 0.0408, 0.1526], ["Nb", 0.6224, 0.6281, 0.133], ["Nb", 0.3568, 0.5826, 0.6071], ["Nb", 0.8656, 0.0129, 0.6144], ["O", 0.7036, 0.9453, 0.9193], ["N", 0.4753, 0.6234, 0.2456], ["N", 0.2081, 0.1385, 0.5085], ["Nb", 0.1132, 0.5854, 0.8132], ["O", 0.7073, 0.4743, 0.7684], ["O", 0.1167, 0.4064, 0.4488], ["N", 0.5502, 0.7901, 0.4345], ["Nb", 0.0372, 0.5034, 0.3305], ["O", 0.9312, 0.0831, 0.7436], ["O", 0.7375, 0.1403, 0.3259], ["O", 0.8196, 0.7897, 0.3098], ["Si", 0.1383, 0.0164, 0.4725], ["N", 0.7948, 0.7016, 0.8123], ["Nb", 0.2385, 0.8143, 0.7459], ["N", 0.8063, 0.96, 0.1404], ["O", 0.8101, 0.1275, 0.0226], ["Nb", 0.9305, 0.7059, 0.688], ["N", 0.0823, 0.7328, 0.7385], ["O", 0.3927, 0.1333, 0.6818], ["O", 0.0216, 0.6606, 0.3144], ["Si", 0.8081, 0.9928, 0.9954], ["Nb", 0.423, 0.7466, 0.9128], ["Nb", 0.185, 0.298, 0.9311], ["Nb", 0.8329, 0.1277, 0.1893], ["O", 0.2612, 0.699, 0.8606], ["O", 0.7148, 0.647, 0.4959], ["O", 0.5097, 0.4397, 0.3524], ["Si", 0.368, 0.2615, 0.7232], ["N", 0.4781, 0.3497, 0.6846], ["Nb", 0.7054, 0.8432, 0.7875], ["Nb", 0.3584, 0.1449, 0.2395], ["O", 0.5757, 0.7753, 0.8763], ["O", 0.3079, 0.4611, 0.2368], ["O", 0.8686, 0.8597, 0.6914], ["O", 0.0926, 0.849, 0.1423], ["O", 0.7721, 0.9241, 0.4856], ["O", 0.494, 0.4394, 0.9034], ["O", 0.1471, 0.9507, 0.7707], ["O", 0.1594, 0.4433, 0.8948], ["Nb", 0.3506, 0.727, 0.1746], ["Nb", 0.8082, 0.5513, 0.8645], ["O", 0.8077, 0.1413, 0.5417], ["O", 0.5657, 0.2271, 0.949], ["O", 0.3649, 0.828, 0.0487], ["O", 0.7029, 0.9851, 0.6884], ["O", 0.1287, 0.1806, 0.8327], ["O", 0.8442, 0.2938, 0.1725], ["O", 0.3739, 0.8694, 0.8145], ["Nb", 0.5418, 0.4793, 0.7598], ["Si", 0.7972, 0.8251, 0.1776], ["O", 0.4046, 0.2437, 0.489], ["O", 0.6148, 0.801, 0.6601], ["O", 0.349, 0.2704, 0.8646], ["O", 0.4452, 0.937, 0.5586], ["O", 0.0632, 0.6476, 0.9715], ["O", 0.0971, 0.0483, 0.0137], ["O", 0.4114, 0.0614, 0.3587], ["Nb", 0.8335, 0.647, 0.3836], ["O", 0.5948, 0.0739, 0.499], ["N", 0.2614, 0.2586, 0.3118], ["Nb", 0.4627, 0.3102, 0.0117], ["N", 0.5355, 0.5268, 0.568], ["Nb", 0.3752, 0.8104, 0.4623], ["O", 0.9853, 0.1071, 0.2153], ["O", 0.0943, 0.3794, 0.2139], ["O", 0.3372, 0.4402, 0.5088], ["O", 0.2182, 0.5407, 0.6865], ["O", 0.8923, 0.7479, 0.1053], ["Nb", 0.0431, 0.6878, 0.1237], ["Nb", 0.9487, 0.3814, 0.0931], ["Si", 0.6958, 0.1613, 0.4612], ["Nb", 0.5094, 0.3746, 0.5067], ["O", 0.1251, 0.9964, 0.3351], ["Nb", 0.0487, 0.0429, 0.8551], ["N", 0.2988, 0.741, 0.6081], ["O", 0.4681, 0.6481, 0.0345], ["O", 0.0427, 0.2773, 0.0188], ["O", 0.8843, 0.4386, 0.9647], ["O", 0.4401, 0.6082, 0.7586], ["O", 0.5153, 0.4329, 0.125], ["Nb", 0.2313, 0.3076, 0.4923], ["O", 0.0149, 0.9928, 0.5363], ["Nb", 0.114, 0.9987, 0.1686], ["N", 0.6949, 0.6003, 0.2789], ["N", 0.8908, 0.4879, 0.3723]]}, "run_times": ["r²SCAN and HSE06 on the channel's crystal in our DFT code (8 atoms): 8 s on 16 vCPUs (Intel Xeon).", "melt, quench and vibrations of the glass with PET-MAD, 6 runs (108 atoms): 2,073 to 2,268 s each on 4 vCPUs (AMD EPYC).", "r²SCAN relaxation of the glass in our DFT code, 6 runs (108 atoms): 486 to 886 s each on 16 vCPUs (AMD EPYC, Intel Xeon).", "levels of the glass in our DFT code, once with HSE06 and twice with dielectric-dependent PBE0, 6 runs (108 atoms): 306 to 888 s each on 16 vCPUs (AMD EPYC, Intel Xeon).", "melt and quench of the insulator on the channel with PET-MAD, 10 runs (274 atoms): 1,132 to 3,051 s each on 16 vCPUs (AMD EPYC).", "r²SCAN relaxation of the stack in our DFT code, 10 runs (370 atoms): 213 to 653 s each on 16 vCPUs (AMD EPYC, Intel Xeon)."]}